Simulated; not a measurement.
{"formula": "Cs2NdHoO4", "space_group": "P-3m1", "property": "relaxed structure and formation energy", "method": {"name": "r²SCAN", "program": "our DFT code", "known_error": "On compounds of trivalent lanthanides with 4f in the core in our tests, it missed measured volumes by 1.5% and five formation enthalpies by 0.1 eV per atom on average. Its competing phases and elements may have used any of our builds. Put on one zero, their energies agreed within 0.13 meV per atom in nine of ten, but about one magnetic run in fifty ended in another state."}, "notes": ["A learned potential took the relaxation's first steps, and DFT finished it. No distortion of lower symmetry was looked for, except any that an order of spins or orbitals brings, so the crystal may be unstable against one.", "The hull is built from a list of measured and predicted phases of these elements, in the same method. Most of those were relaxed by a learned potential and then loosely by DFT, which in a few left the potential's cell as it was.", "A label such as O1 counts that element's sites, in the structure's order.", "The formation energy is relative to bcc Cs, double hcp Nd, hcp Ho (taken without spin, though weak 5d moments would lower that metal by about 20 meV per atom in r²SCAN with 4f frozen) and O₂ molecules.", "Our list of phases has no other structure of this formula, so none was compared.", "Nd and Ho are calculated as trivalent, with their 4f electrons held in the core, so those moments and levels are left out. Their PAW files are pslibrary's, regenerated with an added f projector that was set by agreement with VASP.", "Holding 4f in the core leaves false steps in formation energy from one lanthanide to the next. In our tests against measurement, and relative to La₂O₃, the sesquioxides in plain r²SCAN are bound too weakly by 0.4 eV for each Pr, 0.25 for Nd and 0.1 for Sm, and too strongly by up to 0.1 for Tb to Er and 0.2 for Tm. Gd's and Lu's, with 4f in the valence, are 0.15 and 0.2 too weak on that scale. The steps are smaller in alloys. The energy above the hull mostly cancels these steps. A frozen 4f shell overstates the lanthanides' contraction. In our r²SCAN tests against measured cells, insulators' volumes were typically 2% too large with Pr or Nd and 1 to 2% too small with Dy to Tm, against 0.5% too large with Y, La or Lu.", "The gap in r²SCAN is usually too narrow, but the 4f levels that are left out, above all Pr's and Tb's, can really lie inside a wide gap, and make the real one narrower still."], "values": {"formation_energy_eV_per_atom": -2.823, "energy_above_hull_meV_per_atom": 16, "band_gap_eV": 3.3, "gap_is_direct": false, "least_direct_gap_eV": 3.44, "density_g_per_cm3": 6.9, "volume_Å3_per_atom": 19.21, "magnetic_order_without_4f_moments": "none", "dimensions_of_bonding": 3, "is_polar": false, "nearest_neighbours_Å": {"Ho–O": 2.34, "Nd–O": 2.41, "Cs–O": 3.08}, "neighbours": {"Cs": "6 O (3 at 3.08 and 3 at 3.09 Å) [distorted CsO₆ trigonal prism]", "Nd": "6 O at 2.41 Å [NdO₆ octahedron, angles 83 to 97°]", "Ho": "6 O at 2.34 Å [HoO₆ octahedron, angles 80 to 100°]", "O1": "3 Ho at 2.34 Å and 3 Cs at 3.09 Å", "O2": "3 Nd at 2.41 Å and 3 Cs at 3.08 Å"}, "shortest_distances_of_other_pairs_Å": {"Cs–Cs": 3.6, "Nd–Nd": 3.6, "Ho–Ho": 3.6, "Cs–Ho": 3.96}, "lowest_mixture_of_other_formulas": [{"formula": "CsHoO2", "space_group": "P6_3/mmc", "share_of_atoms": 0.5, "formation_energy_eV_per_atom": -2.926, "structure_is_from": "the Materials Project"}, {"formula": "CsNdO2", "space_group": "P6_3/mmc", "share_of_atoms": 0.5, "formation_energy_eV_per_atom": -2.752, "structure_is_from": "the Materials Project"}], "energy_above_that_mixture_meV_per_atom": 16}, "structure": {"cell": {"a": 3.596, "c": 13.723}, "sites": [["Cs", "2d", "1/3", "2/3", 0.2542], ["Nd", "1a", 0, 0, 0], ["Ho", "1b", 0, 0, 0.5], ["O", "2d", "1/3", "2/3", 0.5791], ["O", "2d", "1/3", "2/3", 0.9115]], "relaxed_in": "r²SCAN", "before_relaxation": {"source": "a calculated one from the Open Quantum Materials Database", "space_group": "P-3m1", "cell": {"a": 3.582, "c": 13.629}, "sites": [["Cs", "2d", "1/3", "2/3", 0.2528], ["Nd", "1a", 0, 0, 0], ["Ho", "1b", 0, 0, 0.5], ["O", "2d", "1/3", "2/3", 0.5803], ["O", "2d", "1/3", "2/3", 0.9102]]}}, "notes_on_the_results": {"notes": ["Through its 6 O, Nd shares edges with 6 Nd. Through its 6 O, Ho shares edges with 6 Ho. That count leaves out Cs.", "No moments survive from a start with parallel spins.", "The band gap is indirect, from Γ to M. The least direct gap lies at M."]}, "run_times": {"relaxation_and_ground_state": ["The learned potential PET-OMat, first guess at the structure, which DFT may not use (8 atoms): 7 s on 4 vCPUs (AMD EPYC).", "Our DFT code, r²SCAN single point, 2 runs (8 atoms): 10 s (324 k-points) and 11 s (98 k-points, spin-polarised) on 4 vCPUs (Intel Xeon).", "Our DFT code, r²SCAN relaxation (8 atoms, 98 k-points, 5 steps): 16 s on 4 vCPUs (Intel Xeon).", "Our DFT code, r²SCAN single point with band energies, 2 runs (8 atoms, 98 k-points): 8 s (bands at 11 k-points) and 12 s (bands at 68 k-points) on 4 vCPUs (Intel Xeon).", "Together these used 4.3 vCPU-minutes."]}}